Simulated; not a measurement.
{"formula": "RbNa2ScBr6", "space_group": "R3", "property": "orbital make-up of the electronic states", "method": {"name": "r²SCAN+rVV10, with Löwdin's projections of the states", "program": "our DFT code", "known_error": "In our tests on 61 crystals, our DFT code and VASP agreed within 0.05 eV on a centre and 1 point on a share nine times in ten, but another choice of orbitals often changes a share by 10 to 60% of itself, and typically moves a centre by 0.1 eV, or by 0.3 for an early metal's d and 0.7 for a metal's p."}, "notes": ["Our DFT code projects the states on free atoms' orbitals, made orthogonal by Löwdin's method, and our own script averages over energy, so counts and shares are approximate.", "A shell's centre is the mean energy of the middle 80% of its filled states, over all its element's atoms, and its marks are the means around their 10% and 90% points. Its count includes its share of the bonds, so a formally empty shell has one too.", "Energies are from the valence-band top, and states are counted down to −17 eV. A shell may have gaps between its marks, so its centre is a mean and needn't be a level. Weight in a distant band can pull a mark far out, and the centre too.", "The shares of the highest filled and the lowest empty state are means over any states that are degenerate with them. Those within 0.3 eV can differ, since a flatter band nearby can outweigh that state.", "The rest of the states lies in shells that aren't named, such as most elements' outer s, or in no orbital, as between the atoms. Most metals' empty p shells aren't projected on, so their neighbours' counts and shares take in part of that weight.", "The d shell of Sc is wide enough to take in part of the neighbours' states, so its weight in the filled states can be too high.", "These states are calculated without spin–orbit coupling, which would split Br 4p and Rb 4p.", "The remaining notes are on the crystal's structure and ground state.", "The gap of a halide in r²SCAN+rVV10 is typically 25 to 35% too narrow, by our tests."], "values": {"filled_shells": {"Rb 4p": {"electrons_per_atom": 6.0, "centre_eV": -8.97, "lower_mark_eV": -9.0, "upper_mark_eV": -9.0}, "Sc 3d": {"electrons_per_atom": 1.5, "centre_eV": null, "lower_mark_eV": null, "upper_mark_eV": -1.0}, "Br 4p": {"electrons_per_atom": 5.6, "centre_eV": -1.07, "lower_mark_eV": -2.2, "upper_mark_eV": -0.1}}, "shares_within_0.3_eV_of_the_valence_band_top_percent": {"Br 4p": 99, "the rest": 1}, "shares_within_0.3_eV_of_the_conduction_band_bottom_percent": {"Sc 3d": 88, "Br 4p": 8, "the rest": 4}, "shares_of_the_highest_filled_state_percent": {"Br 4p": 99, "the rest": 1}, "shares_of_the_lowest_empty_state_percent": {"Sc 3d": 88, "Br 4p": 6, "the rest": 5}}, "structure": {"cell": {"a": 7.364, "c": 20.139}, "sites": [["Rb", "3a", 0, 0, 0], ["Na", "3a", 0, 0, 0.1946], ["Na", "3a", 0, 0, 0.7162], ["Sc", "3a", 0, 0, 0.5257], ["Br", "9b", 0.0299, 0.3643, 0.1193], ["Br", "9b", 0.0904, 0.7342, 0.2748]], "relaxed_in": "r²SCAN+rVV10", "starting_structure": "a calculated one from the Alexandria database"}, "ground_state": {"method": "r²SCAN+rVV10", "program": "our DFT code", "energy_above_hull_meV_per_atom": 47, "magnetic_order": "none"}, "notes_on_the_results": {"notes": ["Part of Sc 3d lies far down, among the s bands, which pull its lower mark down to −8.2 eV, and can pull its centre too, which comes out at −1.77 eV, so neither is given as a value.", "The highest energy at which Rb 4p holds most of the states is −8.95 eV, and the next band begins 6.20 eV above that."]}, "run_times": {"this_property": ["Our DFT code, r²SCAN+rVV10 single point with density of states (10 atoms, 4×4×4 k-mesh, 9×9×9 k-mesh for the density of states): 41 s on 16 vCPUs (Intel Xeon)."]}}